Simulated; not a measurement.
{"formula": "Ag5Ga2Al2", "space_group": "C2/m", "property": "relaxed structure and formation energy", "method": {"name": "r²SCAN", "program": "dft", "known_error": "On alloys and other crystals with few anions or none in our tests, it missed measured formation enthalpies by 0.05 eV per atom and volumes by 1.5% on average. Its competing phases and elements may have used any of our builds. Put on one zero, their energies agreed within 0.13 meV per atom in nine of ten, but about one magnetic run in fifty ended in another state."}, "notes": ["A learned potential took the relaxation's first steps, and DFT finished it. No distortion of lower symmetry was looked for, except any that an order of spins or orbitals brings, so the crystal may be unstable against one.", "The hull is built from a list of measured and predicted phases of these elements, in the same method. Most of those were relaxed by a learned potential and then loosely by DFT, which in a few left the potential's cell as it was.", "In our tests the cohesive energies of 22 transition metals missed by 0.4 eV per atom on average, and a compound carries its elements' errors in proportion.", "The states at the Fermi level are averaged over about 0.1 eV.", "A label such as Ag1 counts that element's sites, in the structure's order.", "The formation energy is relative to fcc Ag, α-Ga and fcc Al.", "Our list of phases has no other structure of this formula, so none was compared."], "values": {"formation_energy_eV_per_atom": 0.041, "energy_above_hull_meV_per_atom": 89, "cohesive_energy_eV_per_atom": 2.98, "band_gap_eV": 0.0, "states_at_fermi_level_per_eV_per_atom": 0.28, "unenhanced_sommerfeld_coefficient_mJ_per_K2_per_mol_of_atoms": 0.67, "density_g_per_cm3": 7.96, "volume_Å3_per_atom": 16.99, "magnetic_order": "none", "dimensions_of_bonding": 3, "is_polar": false, "nearest_neighbours_Å": {"Ag–Ga": 2.69, "Ag–Al": 2.72}, "neighbours": {"Ag1": "2 Ga at 2.70 Å, 4 Al at 2.84 Å and 6 Ag (4 at 2.88 and 2 at 2.95 Å) [cuboctahedron]", "Ag2": "1 Ga at 2.72 Å, 4 Al (2 at 2.86 and 2 at 2.88 Å) and 7 Ag (5 at 2.87 to 2.95 and 2 at 3.37 Å)", "Ag3": "3 Ga (1 at 2.69 and 2 at 2.84 Å), 1 Al at 2.72 Å and 7 Ag at 2.87 to 2.95 Å", "Ga": "5 Ag at 2.69 to 2.84 Å, 4 Ga (2 at 2.77 and 2 at 2.95 Å) and 2 Al at 2.87 Å", "Al": "7 Ag at 2.72 to 2.88 Å, 3 Al (1 at 2.75 and 2 at 2.95 Å) and 2 Ga at 2.87 Å [anticuboctahedron]"}, "lowest_mixture_of_other_formulas": [{"formula": "Ag3Al", "space_group": "R3", "share_of_atoms": 0.667, "formation_energy_eV_per_atom": -0.064, "structure_is_from": "the Materials Project"}, {"formula": "Ga", "share_of_atoms": 0.222}, {"formula": "AgAl", "space_group": "Pmmn", "share_of_atoms": 0.111, "formation_energy_eV_per_atom": -0.043, "structure_is_from": "Alexandria"}], "energy_above_that_mixture_meV_per_atom": 89}, "structure": {"cell": {"a": 14.082, "b": 2.946, "c": 7.581, "beta": 103.48}, "sites": [["Ag", "2a", 0, 0, 0], ["Ag", "4i", 0.1485, 0, 0.535], ["Ag", "4i", 0.3382, 0, 0.7838], ["Ga", "4i", 0.1722, 0, 0.9009], ["Al", "4i", 0.4882, 0, 0.3151]], "relaxed_in": "r²SCAN", "before_relaxation": {"source": "a calculated one from the Alexandria database", "space_group": "C2/m", "cell": {"a": 14.273, "b": 3.008, "c": 7.622, "beta": 104.66}, "sites": [["Ag", "2a", 0, 0, 0], ["Ag", "4i", 0.1453, 0, 0.5334], ["Ag", "4i", 0.337, 0, 0.783], ["Ga", "4i", 0.1711, 0, 0.901], ["Al", "4i", 0.4885, 0, 0.3131]]}}, "notes_on_the_results": {"notes": ["No lower state came from starting with parallel spins."]}, "run_times": {"relaxation_and_ground_state": ["The learned potential PET-MAD, first guess at the structure, which DFT may not use (9 atoms): 16 s on 4 vCPUs (AMD EPYC).", "r²SCAN single point, 2 runs (9 atoms): 20 s (60 k-points, spin-polarised) and 27 s (240 k-points, light settings) on 4 vCPUs (Intel Xeon).", "r²SCAN single point, 3 runs (9 atoms): from 6 s (240 k-points, spin-polarised, light settings) to 8 s (648 k-points) on 16 vCPUs (AMD EPYC), summing to 20 s.", "r²SCAN relaxation, 2 runs (9 atoms, 5 steps): 11 s (300 k-points) and 17 s (648 k-points) on 16 vCPUs (AMD EPYC).", "r²SCAN single point with band energies (9 atoms, 360 k-points, bands at 414 k-points): 11 s on 16 vCPUs (AMD EPYC).", "Together these used 20 vCPU-minutes."]}}